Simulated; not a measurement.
{"reaction": "InH2(OiPr) → InH3 + Me2CO", "what": "β-Hydride elimination from OiPr in dihydrido(isopropoxo)indium, in the gas", "ligands": {"OiPr": "isopropoxo"}, "about": "Each species is calculated as one uncharged molecule in vacuum, in its lowest form found, whatever its form in a real solid, liquid or vapour. Molecules are chosen to fill series, and some have never been made.", "series": ["β-Hydride elimination from OiPr in MH2(OiPr), in the gas", "β-Hydride elimination from X in InH2X, in the gas", "β-Hydride elimination from OiPr in In(OiPr)Z2, in the gas"], "method": {"program": "The DFT code, in Gaussian basis sets, with all electrons and scalar relativity (X2C).", "structures": "Shapes, conformers and spins were searched with the learned potential OrbMol-v2. The lowest few of each spin were then relaxed in PBE0-D3(BJ), which also gave the harmonic vibrations. That used x2c-TZVPPall on C and H, and the energies' basis on other atoms.", "energies": "Single points on those structures, each with a search for lower electronic states, in x2c-TZVPPall (quadruple zeta from K on) with added diffuse functions, and with no counterpoise correction. Open shells are unrestricted, and so is a singlet where that lowers it. Each species has the spin that is lowest in ωB97M-V, which is the main method. ωB97M(2) is a double hybrid.", "CCSD(T)": "On restricted Hartree–Fock orbitals, in x2c-TZVPPall, plus MP2's change on going to x2c-QZVPPall with added diffuse functions. Hf to Hg instead have cc-pwCVTZ-PP and cc-pwCVQZ-PP, with core potentials. The valence is correlated, with any shells just under it, and the rest is frozen. It isn't extrapolated to a complete basis.", "thermal_terms": "An ideal gas at 1 bar, of rigid rotors with PBE0-D3(BJ)'s unscaled harmonic vibrations. The entropy of modes under about 100 cm⁻¹ is damped by Grimme's formula. Only one conformer counts, so entropies and free energies of floppy molecules are rough. All the methods share these terms, and the spin–orbit shift.", "charges_and_bond_orders": "Intrinsic charges and spin populations come from the DFT code's own form of intrinsic atomic orbitals, and bond orders are Wiberg–Mayer indices in similar orbitals.", "spin_orbit_coupling": "Its shift is that of self-consistent two-component PBE0, in a triple-zeta basis with spin–orbit core potentials on heavy atoms. A light degenerate radical has its first-order lowering instead, and a free F, Cl or Br atom has its hydride's shift plus that lowering (an atom's from the DFT code's built-in PBE atom)."}, "check_against_measurements": "This kind of step is unchecked, as the check had no such case. On 16 measured enthalpies of reductive elimination (of H2, CH4, SiH4 or a halogen, mostly from groups 13 and 14), ωB97M-V is off by a mean of 11 kJ/mol (3.7%), and passes the marks that were set beforehand.", "check_of_the_search": "Of 139 random reactions that were searched again, with 2.5 times the effort and other random starts, 0 of 263 species and 2 of 32 saddles came out over 4 kJ/mol lower. The largest fall in a barrier was 41 kJ/mol (13%). The reaction enthalpies moved by a mean of 0.1 kJ/mol (0.04%). That leaves out 1 whose repeat hadn't ended.", "products_less_reactants": {"enthalpy_at_298_K_kJ_per_mol": {"ωB97M-V": 81.7, "PBE0-D3(BJ)": 86.4, "r²SCAN-D4": 88.4, "ωB97M(2)": 88.6, "CCSD(T)": 91.1}, "agreement": "The 5 values agree on its sign. They span 9 kJ/mol, or 12% of ωB97M-V's.", "its_parts_kJ_per_mol": {"ωB97M-V electronic energy": 101.9, "spin–orbit shift": -0.3, "PBE0-D3(BJ) zero-point energy": -23.9, "heating to 298 K": 4.0}, "PBE0-D3(BJ)_entropy_at_298_K_J_per_mol_K": 151, "ωB97M-V_Gibbs_energy_at_1_bar_kJ_per_mol": {"298 K": 37, "500 K": 6, "700 K": -24}, "D3(BJ)_dispersion's_part_of_PBE0's_value_kJ_per_mol": 7.8}, "barrier": {"path": "One step, in the reactant's spin, in which a hydrogen moves from the ligand's β carbon to the centre, through a four-membered ring. No other mechanism was searched, and one may be faster.", "search": "It's the lowest found in 16 tries with the learned potential OrbMol-v2, refined in PBE0-D3(BJ). Only the potential's own saddle, which lies close by, was followed downhill to both sides.", "check_against_measurements": "This reaction counts as unchecked, as the check had too few cases like it. A check on 9 measured activation energies (of β-hydride elimination from alkyls of B, Al and Ga, and of the decay of SiH4, Si2H6 and GeH4) missed its marks, as only 5 gave a saddle in PBE0. With ωB97M-V added for such saddles, 9 of the same cases give one, and ωB97M-V is off by a mean of 10 kJ/mol (6.3%), and most on Si2H6, whose saddle lies under its products. Its changes between like molecules are 83% off, and too few are clear for a verdict.", "from_the_separate_reactants_to_the_saddle_without_tunnelling": {"enthalpy_at_298_K_kJ_per_mol": {"ωB97M-V": 93.4, "PBE0-D3(BJ)": 89.8, "r²SCAN-D4": 80.2, "ωB97M(2)": 97.9, "CCSD(T)": 99.8}, "agreement": "The 5 values agree on its sign. They span 20 kJ/mol, or 21% of ωB97M-V's.", "its_parts_kJ_per_mol": {"ωB97M-V electronic energy": 109.2, "spin–orbit shift": 0.0, "PBE0-D3(BJ) zero-point energy": -14.7, "heating to 298 K": -1.2}, "PBE0-D3(BJ)_entropy_at_298_K_J_per_mol_K": -13, "ωB97M-V_Gibbs_energy_at_1_bar_kJ_per_mol": {"298 K": 97, "500 K": 99, "700 K": 101}, "D3(BJ)_dispersion's_part_of_PBE0's_value_kJ_per_mol": -2.0}, "saddle_in_PBE0-D3(BJ)": {"imaginary_wavenumber_cm⁻¹": 654, "breaking": [{"bond": "C–H", "length_Å": 1.718, "order": 0.27}, {"bond": "In–O", "length_Å": 2.231, "order": 0.36}], "forming": [{"bond": "In–H", "length_Å": 1.858, "order": 0.55}], "moving_hydrogen's_intrinsic_charge_e": -0.18, "centre's_intrinsic_charge_e": 0.64, "atoms_Å": "In 0.000 0.000 0.000; H -1.392 0.979 -0.101; H 0.484 -1.572 -0.450; C 1.812 2.778 1.120; C 2.073 1.466 0.433; C 3.319 0.729 0.840; O 1.639 1.310 -0.757; H 1.961 2.717 2.197; H 0.809 3.135 0.898; H 2.527 3.499 0.708; H 1.025 0.556 1.446; H 4.165 1.272 0.404; H 3.447 0.697 1.921; H 3.320 -0.279 0.430"}}, "rates": {"method": "Transition-state theory for this one path, with no tunnelling or recrossing. It's capped where the step or its reverse would outrun the collisions of hard spheres 5 Å across. It's the forward rate alone, in the high-pressure limit, so a small molecule at a reactor's pressure can be far slower, and a surface far faster. The rates aren't checked against measurements, and an error of 10 kJ/mol changes one 8-fold at 300 °C. The methods share their entropies, whose error can be tenfold too, and isn't in the spread.", "200 °C": {"log10_of_the_rate_per_s": {"ωB97M-V": 2.0, "PBE0-D3(BJ)": 2.4, "r²SCAN-D4": 3.5, "ωB97M(2)": 1.5, "CCSD(T)": 1.3}, "spread_across_methods_in_powers_of_ten": 2.2, "in_ωB97M-V": {"set_by": "the saddle", "ΔH_kJ_per_mol": 93, "log10_of_the_prefactor_of_exp(−ΔH/RT)_per_s": 12.3}}, "300 °C": {"log10_of_the_rate_per_s": {"ωB97M-V": 3.9, "PBE0-D3(BJ)": 4.3, "r²SCAN-D4": 5.1, "ωB97M(2)": 3.5, "CCSD(T)": 3.4}, "spread_across_methods_in_powers_of_ten": 1.8, "in_ωB97M-V": {"set_by": "the saddle", "ΔH_kJ_per_mol": 93, "log10_of_the_prefactor_of_exp(−ΔH/RT)_per_s": 12.4}}, "400 °C": {"log10_of_the_rate_per_s": {"ωB97M-V": 5.3, "PBE0-D3(BJ)": 5.6, "r²SCAN-D4": 6.3, "ωB97M(2)": 4.9, "CCSD(T)": 4.8}, "spread_across_methods_in_powers_of_ten": 1.5, "in_ωB97M-V": {"set_by": "the saddle", "ΔH_kJ_per_mol": 93, "log10_of_the_prefactor_of_exp(−ΔH/RT)_per_s": 12.5}}}, "species": [{"species": "InH2(OiPr)", "name": "dihydrido(isopropoxo)indium", "formula": "C3H9InO", "spin": "singlet", "starts_relaxed": {"by the learned potential": 32, "by DFT, until clearly higher": 2}, "in_PBE0-D3(BJ)": {"bonds_to_the_centre": [{"ligand": "H", "count": 1, "distances_Å": {"In–H": 1.715}, "bond_order": 0.91, "relaxed_force_constant_N_per_m": 193, "ligand's_intrinsic_charge_e": -0.18}, {"ligand": "H", "count": 1, "distances_Å": {"In–H": 1.704}, "bond_order": 0.93, "relaxed_force_constant_N_per_m": 203, "ligand's_intrinsic_charge_e": -0.17}, {"ligand": "OiPr", "count": 1, "distances_Å": {"In–O": 1.987}, "bond_order": 0.81, "relaxed_force_constant_N_per_m": 292, "ligand's_intrinsic_charge_e": -0.49}], "angles_degrees": {"H–In–H": [136], "H–In–O": [112]}, "centre's_charge_e": {"intrinsic": 0.83, "Bader": 1.32}, "dipole_moment_D": 1.56, "highest_filled_level_eV": -7.33, "orbital_gap_eV": 5.79, "zero_point_energy_kJ_per_mol": 286.9, "entropy_at_298_K_J_per_mol_K": 374, "strongest_harmonic_infrared_bands_[cm⁻¹,km/mol]": [[545, 204], [1164, 128], [1834, 108], [1875, 172], [3124, 115]], "atoms_Å": "In 0.000 0.000 0.000; H -0.891 -0.231 1.447; H -0.116 -0.545 -1.611; C 1.825 3.306 1.359; C 1.889 1.795 1.496; C 3.270 1.332 1.923; O 1.561 1.202 0.262; H 2.082 3.800 2.299; H 0.822 3.623 1.066; H 2.524 3.637 0.588; H 1.172 1.493 2.278; H 4.006 1.614 1.166; H 3.561 1.779 2.876; H 3.295 0.246 2.030"}}, {"species": "InH3", "name": "indium trihydride", "formula": "H3In", "spin": "singlet", "starts_relaxed": {"by the learned potential": 16, "by DFT, until clearly higher": 3}, "in_PBE0-D3(BJ)": {"bonds_to_the_centre": [{"ligand": "H", "count": 3, "distances_Å": {"In–H": 1.725}, "bond_order": 0.94, "relaxed_force_constant_N_per_m": 189, "ligand's_intrinsic_charge_e": -0.18}], "angles_degrees": {"H–In–H": [120]}, "centre's_charge_e": {"intrinsic": 0.55, "Bader": 1.1}, "dipole_moment_D": 0.0, "highest_filled_level_eV": -8.17, "orbital_gap_eV": 6.27, "zero_point_energy_kJ_per_mol": 43.5, "entropy_at_298_K_J_per_mol_K": 229, "strongest_harmonic_infrared_bands_[cm⁻¹,km/mol]": [[603, 333], [622, 185], [1812, 604]], "atoms_Å": "In 0.000 0.000 0.000; H -1.164 -0.651 -1.095; H 1.631 -0.562 -0.040; H -0.467 1.212 1.135"}}, {"species": "Me2CO", "name": "acetone", "formula": "C3H6O", "smiles": "CC(C)=O", "spin": "singlet"}], "run_times": ["search over shapes, conformers and spins, with the learned potential OrbMol-v2, 3 runs (4 to 14 atoms): 14 to 67 s each on 4 vCPUs (AMD EPYC, Intel Xeon).", "PBE0-D3(BJ) relaxations and vibrations, in the DFT code, 3 runs (4 to 14 atoms): 15 to 240 s each on 4 vCPUs (AMD EPYC).", "single points in four functionals, with PBE0's charges and bond orders, in the DFT code, 4 runs (4 to 14 atoms): 23 to 159 s each on 4 vCPUs (AMD EPYC).", "PBE0 single points without and with spin–orbit coupling, in the DFT code, 4 runs (4 to 14 atoms): 5 to 15 s each on 4 vCPUs (AMD EPYC).", "CCSD(T) in a triple-zeta basis, and MP2 in a quadruple-zeta one, in the DFT code, 2 runs (14 atoms): 75 to 81 s each on 16 vCPUs (AMD EPYC, Intel Xeon).", "CCSD(T) in a triple-zeta basis, and MP2 in a quadruple-zeta one, in the DFT code (4 atoms): 9 s on 4 vCPUs (AMD EPYC).", "CCSD(T) in a triple-zeta basis, and MP2 in a quadruple-zeta one, in the DFT code (10 atoms): 11 s on 8 vCPUs (AMD EPYC).", "search for the saddle point, with the learned potential OrbMol-v2 (14 atoms): 145 s on 4 vCPUs (AMD EPYC).", "PBE0-D3(BJ) saddle search and vibrations, in the DFT code (14 atoms): 119 s on 4 vCPUs (AMD EPYC)."]}